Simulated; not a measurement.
{"step": "COH* → CO* + H*", "face": "ε-TaN(10-11)", "about": "Part of a network of reactions for the thermal atomic layer deposition of TaN on itself. The slab was cut from the crystal at rev-vdW-DF2's lattice (a = 5.210, c = 2.913 Å), and is 9.2 Å thick, with its lowest 58% of atoms held and N outermost. In rev-vdW-DF2 it had the lowest surface energy of 12 endings with the film's own formula, of 4 low-index faces that aren't polar, each in its smallest cell. In rev-vdW-DF2's tests of this slab with Cl, CO and an adatom, a finer k-mesh than the energies' moved an energy of adsorption by up to 0.02 eV (0.7%), a wider cell (where the site was the same) by 0.006 eV (0.3%), and more held layers by 0.03 eV (1.1%), where the percentages are of those energies' mean size. Vibrations are taken on a rigid slab, so by the reduced mass the stretch of a bond to one of its N, other than H's, can be a quarter or more too low. The film is taken to be this form of the crystal, though it may grow in another, or be amorphous.", "method": "Plane-wave PAW DFT in our DFT code. rev-vdW-DF2 made the structures and vibrations, from starts that learned potentials proposed, and r²SCAN+rVV10, optB88-vdW and RPBE are single points on those structures. optB88-vdW is close kin to rev-vdW-DF2, so their agreement shows little, and RPBE has no dispersion, so it binds large fragments too weakly. A star marks what is adsorbed. Each fragment is alone in its cell on a clean face, where a film that grows is crowded and rough. Energies are electronic, with no zero-point energy unless they say so. The slab is Ta48N48, with its lowest 56 atoms held, in a cell of 1.12 nm² by 25 Å, with a dipole correction. Its k-mesh is 2×2 shifted for structures and 3×3 shifted for energies, which are extrapolated from a Gaussian smearing of 0.2 eV. Each energy had a search for lower electronic states. rev-vdW-DF2's also tested for a magnet, and the other methods have spin only where it found one. Wavenumbers are with the slab held still, so by the reduced mass the stretch of a bond to one of its atoms is too low, by up to about half where that atom is much the lighter. Reactants and products are each at their lowest found, and apart, from runs that aren't among those timed here. Atoms count as bonded within 1.22 times the sum of their covalent radii plus 0.1 Å, and hollows of different stacking aren't told apart.", "search": "The learned potential PET-MAD began 18 scans and 40 guesses with the bonds half made, and refined the lowest, which it also tried at 24 other places. Another learned potential climbed from 32 copies of the lowest tops. DFT tried 3 of the lowest paths, and a lower one may exist. Moves between sites and conformers are taken to be faster than the step. One calculator jumped between all these structures, which is the likely cause of any warning on its trajectory's energy.", "known_errors": ["Against 15 barriers of small molecules on Ru, Rh, Ir and NiAl, derived from measurements (three are those of functionals that match molecular beams, one of them RPBE), the mean absolute error was 0.41 eV (46% of the mean size) in rev-vdW-DF2, 0.50 (55%) in r²SCAN+rVV10, 0.35 (39%) in optB88-vdW and 0.16 (18%) in RPBE. On average rev-vdW-DF2 put the 7 from the gas 0.56 eV (77%) too low, the 5 splittings on the surface 0.29 eV (31%) too low and the 3 recombinations 0.28 eV (22%) too high. In rev-vdW-DF2, 29 differences between them of over 0.2 eV (0.87 on average) were 58% off, and 86% had the right sign. So rev-vdW-DF2 missed our pass mark (0.2 eV and 25%, with differences under 50% off and 85% right in sign). RPBE met it. Trends between faces are barely tested. No measured case had a halogen, a precursor or a large ligand, or was on Mo or a silicide.", "A random 162 steps were searched again on PET-MAD alone, about three times as hard and from another seed. In rev-vdW-DF2 its top was over 0.1 eV lower (about 14% of a typical barrier) in 24, and that much higher in 11. Only 10 of the lower ones were converged saddles that lead to the products, and those were at most 0.5 eV lower.", "As a test of the program alone, VASP made r²SCAN+rVV10 single points on the same structures for 1099 steps of smaller fragments without spin. Its barriers differed from our DFT code's by a mean 0.004 eV (0.6% of their mean size), and by at most 0.03."], "outcome": "The top is a saddle that was converged on DFT's forces, with a negative curvature along its mode. DFT relaxations from its two sides gave the structures before and after it. Those could stop at 0.05 eV/Å, so either may be a shelf and no true minimum.", "top_above_the_reactants_eV": {"rev-vdW-DF2": 0.5, "r²SCAN+rVV10": 0.58, "optB88-vdW": 0.54, "RPBE": 0.55, "range": "0.08 eV, 15% of their mean size (0.08 eV without RPBE)"}, "reaction_energy_eV": {"rev-vdW-DF2": -1.1, "r²SCAN+rVV10": -1.15, "optB88-vdW": -1.11, "RPBE": -0.79, "range": "0.36 eV, 35% of their mean size (0.05 eV without RPBE)", "signs": "agree"}, "rates": {"about": "By transition-state theory, at kT/h over the highest in free energy of the top and the two sides, with no tunnelling, diffusion or count of equivalent paths. Where two fragments meet, a constant is per site, and is to be multiplied by both coverages. The adsorbate's atoms vibrate harmonically on a rigid slab, with imaginary modes and those under 50 cm⁻¹ raised to that, which understates the entropy of what is loosely bound.", "°C": [200, 300, 400], "forward": {"rev-vdW-DF2_zero_point_change_to_the_top_eV": -0.13, "rev-vdW-DF2_prefactor_over_the_top_at_300_°C_per_s": "4.7e+12", "log10_rate_constant_per_s": {"rev-vdW-DF2": [8.7, 9.5, 10.0], "r²SCAN+rVV10": [7.8, 8.7, 9.3], "optB88-vdW": [8.4, 9.1, 9.7], "RPBE": [8.2, 9.0, 9.6], "range": [0.9, 0.8, 0.7], "range_without_RPBE": [0.9, 0.8, 0.7]}}, "backward": {"rev-vdW-DF2_zero_point_change_to_the_top_eV": -0.04, "rev-vdW-DF2_prefactor_over_the_top_at_300_°C_per_s": "1.8e+13", "log10_rate_constant_per_s": {"rev-vdW-DF2": [-3.4, -0.4, 1.7], "r²SCAN+rVV10": [-4.9, -1.7, 0.6], "optB88-vdW": [-3.9, -0.9, 1.3], "RPBE": [-0.6, 1.8, 3.6], "range": [4.3, 3.5, 3.0], "range_without_RPBE": [1.5, 1.3, 1.1]}}}, "in_rev-vdW-DF2": {"apart": {"COH*": "C to 3 Ta", "CO*": "C to 3 Ta; O to 2 Ta", "H*": "H to 2 Ta"}, "along_the_path": {"before": {"eV_against_the_top_on_the_structures_mesh": -0.51, "parting_O2–H3_Å": 0.98, "bonded": "C to 3 Ta"}, "top": {"eV_against_the_top_on_the_structures_mesh": 0.0, "parting_O2–H3_Å": 1.27, "bonded": "C to 3 Ta; H to 1 N"}, "after": {"eV_against_the_top_on_the_structures_mesh": -0.64, "parting_O2–H3_Å": 2.49, "bonded": "C to 3 Ta; H to 1 N"}}, "at_the_top": {"bonds_to_the_slab_Å": {"C1–Ta(s)": [2.26, 2.27, 2.41], "H3–N(s)": [1.31]}, "own_bonds_Å": {"C1–O2": 1.31}, "bader_charge_e": -0.86, "bader_charges_e": {"C1": -0.29, "O2": -1.09, "H3": 0.51}, "work_function_eV": {"clean": 4.28, "with_it": 4.58}, "d_band_centre_of_the_bonded_atoms_when_clean_eV": 0.94, "largest_move_of_a_slab_atom_Å": 0.15, "wavenumbers_cm-1": "1480i 123 320 355 428 533 1103 1280 1463", "structure_Å": "C1 0.00 0.00 0.48; O2 0.44 -0.57 1.57; H3 1.23 -1.44 1.10; Ta(s) 1.36 -0.50 -1.27; Ta(s) -2.00 -0.48 -0.78; Ta(s) 0.08 2.02 -0.52; N(s) 1.74 -2.15 0.12"}}, "run_times": ["a search for a fragment's poses with the learned potential PET-MAD (99 atoms): 159 s on 16 vCPUs (AMD EPYC).", "a search for a step's saddles with the learned potential PET-MAD (99 atoms): 447 s on 16 vCPUs (Intel Xeon).", "rev-vdW-DF2 search for a saddle and its ends in our DFT code, with the learned potential PET-MAD choosing the steps, 2 runs (99 atoms): 521 to 4,667 s each on 16 vCPUs (AMD EPYC, Intel Xeon).", "rev-vdW-DF2 relaxation of a slab in our DFT code (96 atoms): 72 s on 16 vCPUs (AMD EPYC).", "rev-vdW-DF2 single point on a slab in our DFT code, with a search for lower electronic states, 3 runs (96 to 99 atoms): 51 to 1,028 s each on 16 vCPUs (AMD EPYC, Intel Xeon).", "r²SCAN+rVV10 single point on a slab in our DFT code, with a search for lower electronic states, 2 runs (96 to 99 atoms): 395 to 514 s each on 16 vCPUs (AMD EPYC, Intel Xeon).", "optB88-vdW single point on a slab in our DFT code, with a search for lower electronic states, 2 runs (96 to 99 atoms): 78 to 143 s each on 16 vCPUs (AMD EPYC, Intel Xeon).", "RPBE single point on a slab in our DFT code, with a search for lower electronic states, 2 runs (96 to 99 atoms): 67 to 153 s each on 16 vCPUs (AMD EPYC, Intel Xeon).", "searches for saddles and their ends with a learned potential, and not DFT (99 atoms): 20 s on one shared H100.", "rev-vdW-DF2 force constants of an adsorbate by finite differences in our DFT code (99 atoms): 417 s on 16 vCPUs (AMD EPYC)."]}